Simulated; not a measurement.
{"formula": "Rb2AgCuCl4", "space_group": "Fddd", "property": "orbital make-up of the electronic states", "method": {"name": "r²SCAN+rVV10, with Löwdin's projections of the states", "program": "our DFT code", "known_error": "In our tests on 61 crystals, our DFT code and VASP agreed within 0.05 eV on a centre and 1 point on a share nine times in ten, but another choice of orbitals often changes a share by 10 to 60% of itself, and typically moves a centre by 0.1 eV, or by 0.3 for an early metal's d and 0.7 for a metal's p."}, "notes": ["Our DFT code projects the states on free atoms' orbitals, made orthogonal by Löwdin's method, and our own script averages over energy, so counts and shares are approximate.", "A shell's centre is the mean energy of the middle 80% of its filled states, over all its element's atoms, and its marks are the means around their 10% and 90% points. Its count includes its share of the bonds, so a formally empty shell has one too.", "Energies are from the valence-band top, and states are counted down to −12 eV, or −17 for Rb 4p and Cl 3p. A shell may have gaps between its marks, so its centre is a mean and needn't be a level. Weight in a distant band can pull a mark far out, and the centre too.", "The shares of the highest filled and the lowest empty state are means over any states that are degenerate with them. Those within 0.3 eV can differ, since a flatter band nearby can outweigh that state.", "These states are calculated without spin–orbit coupling, which would split Rb 4p.", "The remaining notes are on the crystal's structure and ground state.", "r²SCAN binds monovalent Cu in halides too weakly against divalent Cu and the metal, by 0.3 to 0.5 eV for each Cu atom in our tests against measurement. So it makes the real CuCl, CuBr and CuI unstable, and halides with less Cu too stable.", "r²SCAN+rVV10 puts Cu's and Ag's filled d levels too high, so such a compound's gap is typically 1 to 2 eV too narrow, and can close."], "caution": "Some of these results are doubtful; see the notes after them.", "structure": {"origin_choice": 2, "cell": {"a": 5.373, "b": 13.796, "c": 23.952}, "sites": [["Rb", "16g", 0.125, 0.125, 0.3006], ["Ag", "8a", 0.125, 0.125, 0.125], ["Cu", "8b", 0.125, 0.125, 0.625], ["Cl", "32h", 0.1001, 0.2628, 0.8178]], "relaxed_in": "r²SCAN+rVV10", "starting_structure": "a calculated one from the Alexandria database"}, "values": {"filled_shells": {"Rb 4p": {"electrons_per_atom": 6.0, "centre_eV": -10.94, "lower_mark_eV": -11.0, "upper_mark_eV": -10.9}, "Ag 4d": {"electrons_per_atom": 9.9, "centre_eV": -3.24, "lower_mark_eV": -4.8, "upper_mark_eV": -1.7}, "Cu 3d": {"electrons_per_atom": 9.9, "centre_eV": -0.55, "lower_mark_eV": -2.8, "upper_mark_eV": -0.1}, "Cl 3p": {"electrons_per_atom": 5.7, "centre_eV": -3.51, "lower_mark_eV": -4.9, "upper_mark_eV": -1.5}}, "shares_within_0.3_eV_of_the_valence_band_top_percent": {"Cu 3d": 77, "Cl 3p": 18, "Ag 4d": 3, "the rest": 2}, "shares_within_0.3_eV_of_the_conduction_band_bottom_percent": {"Cl 3p": 10, "Cu 3d": 1, "the rest": 89}, "shares_of_the_highest_filled_state_percent": {"Cu 3d": 76, "Cl 3p": 21, "Ag 4d": 2, "the rest": 2}, "shares_of_the_lowest_empty_state_percent": {"Cl 3p": 7, "Cu 3d": 1, "the rest": 92}}, "ground_state": {"method": "r²SCAN+rVV10", "program": "our DFT code", "energy_above_hull_meV_per_atom": 66, "magnetic_order": "none"}, "notes_on_the_results": {"notes": ["The highest energy at which Rb 4p holds most of the states is −10.84 eV, and the next band begins 5.20 eV above that.", "The rest of the states lies in shells that aren't named, such as most elements' outer s, or in no orbital, as between the atoms. At the conduction-band bottom it is so large that the named shells are a poor description. Most metals' empty p shells aren't projected on, so their neighbours' counts and shares take in part of that weight."]}, "run_times": {"this_property": ["Our DFT code, r²SCAN+rVV10 single point with density of states (16 atoms, 5×5×5 k-mesh, 12×12×12 k-mesh for the density of states): 2.9 min on 16 vCPUs (Intel Xeon)."]}}